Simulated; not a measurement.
{"formula": "Dy9Sb5O5", "space_group": "P4/n", "property": "optical response and colour of a metal", "method": {"name": "r²SCAN", "program": "our DFT code", "known_error": "In our tests on 21 metals, its reflectance near 633 nm missed the measured one by 4 percentage points in the median, but by 19 to 28 in copper, TiN and AuAl₂, and in an earlier test by 38 in VN."}, "notes": ["The spectrum is that of independent particles, without local fields or spin–orbit coupling. The free electrons' damping isn't calculated, but taken as 0.1 eV. The transitions between bands are smeared by 0.1 eV, and their lifetimes, which would smooth peaks and dips, are left out.", "A reflectance is a flat surface's at normal incidence, and the colour is that of its mirror reflection in daylight. They and ε are means over polarisations. The film is free-standing and has that mean ε, and the sunlight is AM1.5G. The sphere is far smaller than the wavelength, and a value for a range is a mean over photon energy.", "The 4f electrons of Dy are held in the core, so every transition from or to them is missing.", "The lowest plasmon is taken as the first energy at which ε₁ rises through zero with an ε₂ under 2, or under 5 if that zero is sharp. The strongest peak of energy loss can lie far higher.", "The remaining notes are on the crystal's structure and ground state.", "Dy is calculated as trivalent, with its 4f electrons held in the core, so their moment and levels are left out. Its PAW file is pslibrary's, regenerated with an added f projector that was set by agreement with VASP.", "The ground state's values with spin–orbit coupling are our DFT code's without it, plus the changes that VASP finds in r²SCAN, since our DFT code can't add it with our PAW files that hold 4f electrons in the core."], "values": {"unscreened_plasma_energy_of_free_electrons_eV": 2.34, "least_unscreened_plasma_energy_over_polarisations_eV": 1.08, "polarisation_of_plasmon_and_onset": "across c", "lowest_plasmon_eV": 1.09, "interband_onset_eV": null, "width_of_clear_window_above_plasmon_eV": 0.0, "reflectance_percent": {"450 nm": 37, "550 nm": 34, "633 nm": 31, "650 nm": 30}, "permittivity_at_633_nm": {"ε1": 11, "ε2": 4.2}, "interband_ε2": {"0.5 eV": 9.9, "0.75 eV": 2.7, "1 eV": 1.9, "1.25 eV": 1.7, "1.5 eV": 2.6, "2 eV": 4.6, "3 eV": 9.4, "5 eV": 8.8}, "colour_CIELAB": {"L*": 65, "a*": -2, "b*": -4, "C*": 4}, "sunlight_absorbed_by_an_opaque_piece_percent": 66, "daylight_through_a_10_nm_film_percent": 46, "width_of_hyperbolic_range_eV": 0.38, "absorption_of_a_small_sphere_in_water_um2_per_um3": {"400 to 700 nm": 9.4, "700 to 1350 nm": 7.5}, "mean_interband_ε2_from_800_to_2500_nm": 2.8}, "structure": {"origin_choice": 2, "cell": {"a": 9.821, "c": 8.834}, "sites": [["Dy", "2c", 0.25, 0.25, 0.1725], ["Dy", "8g", 0.0242, 0.1672, 0.5015], ["Dy", "8g", 0.0447, 0.6459, 0.1592], ["Sb", "2c", 0.25, 0.25, 0.8191], ["Sb", "8g", 0.0543, 0.6542, 0.8021], ["O", "2c", 0.25, 0.25, 0.4356], ["O", "8g", 0.0245, 0.6299, 0.4134]], "relaxed_in": "r²SCAN", "starting_structure": "a measured one from the Crystallography Open Database"}, "ground_state": {"method": "r²SCAN", "program": "our DFT code", "energy_above_hull_meV_per_atom": 0, "magnetic_order_without_4f_moments": "none"}, "notes_on_the_results": {"notes": ["The free electrons' plasma energy is 2.34 eV (2.8 across c and 1.1 along c). The plasmon is given for light polarised across c, where the crystal conducts best. With the transitions between bands, the lowest plasmon lies at 1.09 eV, where that polarisation's ε₁ rises through zero and ε₂, with the free electrons' part, is 2.2. With such a loss a zero counts only if its width is under a fifth of its energy, and this one's width is 0.18 eV, which depends on the assumed damping. By axis, the lowest plasmons are: 1.09 eV across c and none under 8 eV (a zero at 0.27 eV is too damped) along c.", "Up to 8 eV, the mean ε₂ of the transitions between bands has a local peak of 11 at 2.8 eV. For light polarised across c, the ε₂ of the transitions between bands is already over 1 at 0.3 eV, the lowest energy that is looked at, so no onset is given. It is over 1 at the plasmon, so no clear window, in which it would stay under 1, opens there.", "At 633 nm, depending on the polarisation, it reflects 30% across c and 33% along c, a contrast of 3 points.", "Between 0.5 and 5 eV, a small sphere of it in water absorbs with its most prominent peak at 0.97 eV, where its cross-section for each volume is 27 μm² per μm³ and ε is −3.3 + 2.6i for the polarisation that absorbs most. By 5 eV that cross-section has risen further, to 44. The sphere's plasmon needs ε₁ near −3.5 and a small ε₂.", "From 0.61 eV to 0.99 eV the crystal is hyperbolic: ε₁ is negative for one polarisation and positive for another, and in both larger in size than ε₂. The loss matters least at 0.80 eV, where ε is −10 + 3.8i across c and 7.1 + 2.5i along c. Its lower end is set by the positive ε₁, and just beyond it ε is 4.8 + 5.0i along c. Its upper end is set by the negative ε₁, and just beyond it ε is −2.4 + 2.5i across c."]}, "run_times": {"this_property": ["Our DFT code, r²SCAN single point with independent-particle optics (38 atoms, 96 k-points, 48-point k-mesh for the optics, 533 bands, k·p interpolation between the k-points): 2.7 min on 16 vCPUs (AMD EPYC)."]}}